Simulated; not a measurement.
{"formula": "Ir3Si5", "space_group": "P2_1/c", "property": "point defect", "of": {"defect": "Ga on Si's site", "site": ["Si", "4e", 0.4473, 0.2197, 0.3066]}, "method": {"name": "HSE06 supercell at one k-point, with the atoms held where r²SCAN left them after a search in PBEsol, and corrected for its size", "program": "VASP 6.6.1, with our DFT code for the band gap and the permittivities, and pydefect 0.10.1 for the correction", "known_error": "Only two deep acceptors' levels were checked, which were 0.06 and 0.13 eV deeper than measured."}, "notes": ["This method can miss carriers that trap themselves on low-spin Co in its oxides, so it may miss one on Ir here, and a shallow level may in truth be deep.", "Only the nearest neighbours are listed, so longer bonds may be left out.", "A shallow level's depth isn't the hybrid's own, since the model takes its mass and permittivity from the study in r²SCAN.", "The remaining notes are on the crystal's structure and ground state.", "In an intermetallic compound, boride, carbide or silicide of a transition metal, the gap in r²SCAN can be too wide as well as too narrow."], "caution": "Some of these results are doubtful; see the notes after them.", "structure": {"cell": {"a": 6.427, "b": 14.223, "c": 11.563, "beta": 116.51}, "sites": [["Ir", "4e", 0.0491, 0.2475, 0.2557], ["Ir", "4e", 0.0801, 0.5432, 0.2725], ["Ir", "4e", 0.2332, 0.6642, 0.9941], ["Ir", "4e", 0.236, 0.6662, 0.6329], ["Ir", "4e", 0.4283, 0.0983, 0.1111], ["Ir", "4e", 0.4324, 0.0933, 0.6033], ["Si", "4e", 0.0482, 0.1495, 0.0912], ["Si", "4e", 0.0732, 0.1573, 0.4316], ["Si", "4e", 0.1339, 0.1094, 0.6716], ["Si", "4e", 0.1387, 0.1133, 0.8912], ["Si", "4e", 0.2569, 0.5105, 0.924], ["Si", "4e", 0.2587, 0.5123, 0.7052], ["Si", "4e", 0.328, 0.5566, 0.165], ["Si", "4e", 0.3507, 0.5627, 0.5086], ["Si", "4e", 0.3827, 0.7482, 0.8562], ["Si", "4e", 0.4473, 0.2197, 0.3066]], "relaxed_in": "r²SCAN", "starting_structure": "a calculated one from the Materials Project"}, "values": {"host_band_gap_eV": 1.5, "stable_charges": [0, -1], "transition_levels": [{"charges": "0/-1", "above_valence_band_eV": 0.01, "below_conduction_band_eV": 1.49, "kind": "shallow acceptor"}]}, "ground_state": {"method": "r²SCAN", "program": "our DFT code", "energy_above_hull_meV_per_atom": 0, "magnetic_order": "none"}, "notes_on_the_results": {"notes": ["Charges from +1 to −1 were calculated, in a supercell of 128 atoms whose images lie 11.6 Å apart. There, at one mean-value k-point, away from Γ, VASP relaxed eight defect structures with PBEsol, and then, with r²SCAN, the best at each charge that the defect held. A relaxation stops, often at its first step in the second functional, once it is predicted to gain under 4 meV more in the first or 8 meV in the second, and that gain is counted. One that runs out of steps may have up to 50 meV left. The size correction (after Kumagai and Oba) uses a static permittivity of 29 to 33 by axis. Of three sites it is on the one that is lowest at a charge of −1, by 0.10 and 0.23 eV in PBEsol. Its other charges were started only there, and on another site its levels may differ. Of the ten sites that Si has, only three were calculated.", "VASP then ran HSE06 on two of the defect's structures and on the perfect cell, with the atoms held. Those are the states that were stable in r²SCAN or might become so, and the hybrid hasn't tested any other charge. The valence-band top is the perfect cell's highest level, moved by r²SCAN's step from its k-point to the true top, and the gap of 1.5 eV is HSE06's by our DFT code. These values leave out spin–orbit coupling, which narrows the ground state's gap by 0.06 eV.", "As the Fermi level rises through the gap, the defect's charge goes from 0 to −1. (0/−1) is shallow: no deeper state of its hole was found, and a hydrogen-like model with a calculated band mass of 0.96 free-electron masses binds it by roughly 0.013 eV. No positive state was found to be stable in the gap.", "Counting from the valence-band top, the study from r²SCAN's energies, in the same gap, has (0/−1) shallow, about 0.013 eV from the valence-band top by a hydrogen-like model.", "At a charge of −1, it has 3 Ir at 2.42 to 2.52 Å and 3 Si at 2.71 to 2.85 Å, where Si had 4 Ir at 2.39 to 2.80 Å and 3 Si at 2.60 to 2.84 Å.", "In HSE06 some of the charge is in a band at a charge of 0, so that state is left out.", "These further numbers aren't settled. A state at a charge of 0 isn't counted, since some of the charge is in a band. If it is counted, then by HSE06's own states, at 0 and −1, (0/−1) lies 0.10 eV above the valence-band top. The energy of so spread a hole depends on the cell. At its one k-point, the perfect crystal's highest filled level lies 0.09 eV below the valence-band top, and the hole gains up to 0.07 eV by exchange with itself."]}, "run_times": {"this_property": ["Our DFT code, r²SCAN single point (64 atoms, 12 k-points): 14 s on 16 vCPUs (AMD EPYC).", "Our DFT code, HSE06 single point with band energies (64 atoms, 6 k-points, bands at 3 k-points): 5.0 min on 32 vCPUs (AMD EPYC).", "Our DFT code, r²SCAN single point with band energies (64 atoms, 24 k-points, bands at 4 k-points): 25 s on 16 vCPUs (AMD EPYC).", "Our DFT code, r²SCAN DFPT Γ-point phonons, permittivity and Born charges with their ground state (64 atoms, 36 k-points, further k-points of its own for the field's response): 37 min on 16 vCPUs (AMD EPYC).", "pydefect, finite-size charge corrections, 8 runs: 2 to 3 s each on 4 vCPUs, summing to 20 s.", "Its runs, timed or not, include those on the perfect crystal, and the semilocal search for the defect's structures."]}}